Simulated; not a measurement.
{"formula": "SrCaSmBiO6", "space_group": "P-1", "property": "band gap", "method": {"name": "HSE06, without phonons or spin–orbit coupling, but for the values that name the coupling", "program": "our DFT code", "known_error": "In our tests on six semiconductors with 4f electrons in the core, HSE06's gap was narrower than the measured one, mostly an edge of absorption, by 0.35 eV on average and by up to 0.6."}, "notes": ["Real 4f levels can lie within the gap, and absorb light below it.", "Coordinates of k are in the reciprocal axes of the conventional cell.", "The remaining notes are on the crystal's structure and ground state.", "Sm is calculated as trivalent, with its 4f electrons held in the core, so their moment and levels are left out. Its PAW file is pslibrary's, regenerated with an added f projector that was set by agreement with VASP.", "Sm's empty 4f level may really lie below the conduction band, and narrow the gap.", "The ground state's values with spin–orbit coupling are our DFT code's without it, plus the changes that VASP finds in r²SCAN, since our DFT code can't add it with our PAW files that hold 4f electrons in the core."], "caution": "Some of these results are doubtful; see the notes after them.", "values": {"band_gap_eV": 3.63, "gap_type": "indirect", "valence_top_at": "zone-boundary point k = (0, 0.5, −0.5)", "conduction_bottom_at": "Γ", "least_direct_gap_eV": 3.87, "least_direct_gap_at": "Γ", "band_gap_with_spin_orbit_eV": 3.63, "least_direct_gap_with_spin_orbit_eV": 3.88}, "structure": {"cell": {"a": 5.832, "b": 6.036, "c": 8.395, "alpha": 90.04, "beta": 89.81, "gamma": 89.88}, "sites": [["Sr", "2i", 0.0113, 0.5526, 0.2481], ["Ca", "2i", 0.4856, 0.0489, 0.251], ["Sm", "1a", 0, 0, 0], ["Sm", "1h", 0.5, 0.5, 0.5], ["Bi", "1b", 0, 0, 0.5], ["Bi", "1e", 0.5, 0.5, 0], ["O", "2i", 0.1234, 0.0366, 0.7365], ["O", "2i", 0.1841, 0.2873, 0.4416], ["O", "2i", 0.2051, 0.3138, 0.046], ["O", "2i", 0.292, 0.8136, 0.4359], ["O", "2i", 0.322, 0.7935, 0.0675], ["O", "2i", 0.4004, 0.5645, 0.7629]], "relaxed_in": "r²SCAN", "starting_structure": "a calculated one from the Materials Project"}, "ground_state": {"method": "r²SCAN", "program": "our DFT code", "energy_above_hull_meV_per_atom": 14, "band_gap_eV": 2.58, "band_gap_with_spin_orbit_eV": 2.59, "magnetic_order_without_4f_moments": "none"}, "notes_on_the_results": {"notes": ["Spin–orbit coupling doesn't change the gap in VASP's r²SCAN on this structure, and so is taken not to change HSE06's. That is only an estimate. The least direct gap with it is estimated in the same way. The coupling can't be added in our DFT code, since our PAW files with 4f electrons in the core are only scalar-relativistic.", "The remaining notes are on the crystal's structure and ground state.", "Learned potentials relaxed some other structures of this formula and put them higher, and DFT didn't calculate them, so one may still be lower."]}, "run_times": {"this_property": ["Our DFT code, HSE06 single point (20 atoms, 32 k-points): 3.2 min on 16 vCPUs (Intel Xeon)."]}}